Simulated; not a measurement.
{"formula": "CsInCl2", "space_group": "C2/m", "property": "band gap", "method": {"name": "HSE06, without phonons or spin–orbit coupling, but for the values that name the coupling", "program": "dft", "known_error": "In our tests on 31 oxides and halides of Zn, Cd, Ga, In, Ge, Sn or Sb, HSE06's gap was nearly always narrower than the measured one, by 0.55 eV on average."}, "notes": ["HSE06's band edges were sought on its k-mesh, at points where the ground state's bands lie at or near their edges, and where its own levels pointed to a narrower gap. So a place that symmetry doesn't fix is usually taken from those bands, and is only rough.", "Coordinates of k are in the reciprocal axes of the conventional cell."], "structure": {"cell": {"a": 15.071, "b": 6.263, "c": 6.882, "beta": 119.35}, "sites": [["Cs", "4i", 0.1096, 0, 0.3799], ["In", "4i", 0.3725, 0, 0.1551], ["Cl", "4i", 0.1563, 0, 0.9283], ["Cl", "4i", 0.3618, 0, 0.7568]], "relaxed_in": "r²SCAN+rVV10", "starting_structure": "a calculated one from the Alexandria database"}, "values": {"band_gap_eV": 3.42, "gap_type": "indirect, but nearly direct", "valence_top_at": "near k = (0.98, 0.48, −0.48)", "conduction_bottom_at": "near k = (0.98, 0.42, −0.48)", "least_direct_gap_eV": 3.43, "least_direct_gap_at": "near k = (1, 0.43, −0.5)", "band_gap_with_spin_orbit_eV": 3.39}, "ground_state": {"method": "r²SCAN+rVV10", "program": "dft", "energy_above_hull_meV_per_atom": 86, "band_gap_eV": 2.98, "magnetic_order": "none"}, "notes_on_the_results": {"notes": ["At their nearest, the two edges' k-points lie 0.06 Å⁻¹ apart.", "The gap with spin–orbit coupling is HSE06's, less the 0.03 eV that the coupling takes from the gap in r²SCAN on this structure."]}, "run_times": {"this_property": ["HSE06 single point with band energies (8 atoms, 32 k-points, bands at 8 k-points): 19 s on 16 vCPUs (Intel Xeon).", "r²SCAN single point, 2 runs (8 atoms): 11 s (32 k-points) and 21 s (128 k-points) on 4 vCPUs (Intel Xeon).", "r²SCAN single point with band energies, 3 runs (8 atoms, 32 k-points): from 13 s (bands at 39 k-points) to 29 s (bands at 86 k-points) on 4 vCPUs (Intel Xeon), summing to 56 s.", "r²SCAN+SOC single point with band energies (8 atoms, 32 k-points, with a search for the band edges over many further k-points): 14 s on 16 vCPUs (Intel Xeon).", "Together these used 15 vCPU-minutes.", "Of these, the runs added for a study of the band edges with spin–orbit coupling (methods run: r²SCAN, r²SCAN+SOC) used 9.6 vCPU-minutes.", "A calculation may also rest on runs that weren't added for it."]}}